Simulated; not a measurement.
{"formula": "VRh2Ir", "space_group": "Cmcm", "property": "Bader charges", "method": {"name": "r²SCAN, with Bader's analysis of the density", "program": "our DFT code", "known_error": "In our tests on over 100 crystals, our DFT code's and VASP's mean charges of an element differed by 0.01 e in the median, and by about 0.3 e at most, in perchlorates, where our DFT code's match a calculation with all the electrons."}, "notes": ["A Bader charge is not an oxidation state: in a salt it's usually smaller, and in an alloy it also counts how the atoms share the space.", "Our own script averages the atoms' charges, and gives any maximum of the density on a bond between two like atoms of a non-metal or metalloid to those atoms.", "Electrons between the atoms, as in an electride, count as an atom's unless the density has a maximum there.", "The values leave out spin–orbit coupling."], "structure": {"cell": {"a": 5.372, "b": 9.376, "c": 4.298}, "sites": [["V", "4c", 0, 0.169, 0.25], ["Rh", "8g", 0.2491, 0.9169, 0.25], ["Ir", "4c", 0, 0.6678, 0.25]], "relaxed_in": "r²SCAN", "starting_structure": "a calculated one from the Open Quantum Materials Database"}, "values": {"mean_charges_e": {"V": 1.33, "Rh": -0.33, "Ir": -0.66}, "mean_basin_volumes_Å3": {"V": 8.8, "Rh": 14.4, "Ir": 16.6}}, "ground_state": {"method": "r²SCAN", "program": "our DFT code", "energy_above_hull_meV_per_atom": 0, "magnetic_order": "none"}, "run_times": {"this_property": ["Our DFT code, r²SCAN single point with Bader charges (8 atoms, 864 k-points): 64 s on 4 vCPUs (Intel Xeon)."]}}